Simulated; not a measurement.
{"formula": "EuZrS3", "space_group": "Pnma", "property": "magnetic ground state among collinear orders", "method": {"name": "r²SCAN", "program": "dft", "known_error": "On compounds whose moments are Eu's in our tests, it told rightly whether a magnet has a net moment or is an antiferromagnet in 40 of 65, gave a net moment to 25 of the 51 antiferromagnets, and gave moments to all 6 that have no magnetic order. Its competing phases and elements may have used one too. Put on one zero, their energies agreed within 0.13 meV per atom in nine of ten, but about one magnetic run in fifty ended in another state."}, "notes": ["The moments are spins alone, and a site's is that within a sphere whose radius is about 0.4 of its atom's shortest bond.", "r²SCAN can make the volume of a compound of divalent Eu 5% too small.", "r²SCAN puts europium's filled 4f states too high, so the real gap may be much wider than r²SCAN's."], "caution": "Some of these results are doubtful; see the notes after them.", "values": {"magnetic_order": "antiferromagnetic", "kind_of_order_is_decided_in_this_method": false, "net_moment_μB_per_formula_unit": 0.0, "site_moments_μB": {"Eu": [6.72, -6.72]}, "list_of_orders": [{"order": "the ground state's order (spins opposed in none of the Eu–Eu pairs at 4.59 Å, all at 5.04 Å and all at 6.29 Å)", "energy_meV_per_magnetic_atom": -5.7}, {"order": "spins opposed in all of the Eu–Eu pairs at 4.59 Å, all at 5.04 Å and none at 6.29 Å", "energy_meV_per_magnetic_atom": -5.4}, {"order": "spins opposed in half of the Eu–Eu pairs at 4.59 Å, none at 5.04 Å and half at 6.29 Å", "energy_meV_per_magnetic_atom": -4.4}, {"order": "spins opposed in none of the Eu–Eu pairs at 4.59 Å, half at 5.04 Å and half at 6.29 Å", "energy_meV_per_magnetic_atom": -4.4}, {"order": "parallel spins", "energy_meV_per_magnetic_atom": 0}]}, "structure": {"cell": {"a": 7.153, "b": 9.689, "c": 6.621}, "sites": [["Eu", "4c", 0.0924, 0.25, 0.4674], ["Zr", "4a", 0, 0, 0], ["S", "4c", 0.4733, 0.25, 0.6141], ["S", "8d", 0.192, 0.5571, 0.6837]], "relaxed_in": "r²SCAN", "starting_structure": "a calculated one from the Materials Project"}, "ground_state": {"method": "r²SCAN", "program": "dft", "energy_above_hull_meV_per_atom": 0}, "notes_on_the_results": {"notes": ["By their coarse meshes of k-points, the list's energies can be several meV off.", "The magnetic order is undecided, since the lowest states are too close to rank with confidence. One of them has a net moment of 3.5 μB per formula unit, and the values are for another. Spins are parallel out to 4.59 Å, and opposed in all of the Eu–Eu pairs at 5.04 Å and in none at 5.18 Å. The spins form alternating (010) layers, 4.8 Å apart. The pairs that S bridges at over 140° are Eu–S–Eu at 6.29 Å (155°), all opposed.", "This is the lowest state found from 13 collinear starts. The list's distances and energies, per Eu, are from rougher runs with fewer k-points, on the structure relaxed from parallel spins. With the full k-points, and relaxed only where that promised a gain, this state lies 5.6 meV per Eu below parallel spins. Relaxing this order promised next to no gain, so its structure is the one to which the parallel start relaxed. The list leaves out further states, from −4.1 up."]}}